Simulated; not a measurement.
{"material": "amorphous Ti₀.₆Tb₀.₄O₁.₈ on 4H-SiC", "family": "amorphous insulators on GaN and silicon carbide", "design": {"channel": "4H-SiC", "host": "Ti", "guest": "Tb", "share": 0.4, "nitrogen": 0}, "what": "one cell of amorphous Ti₀.₆Tb₀.₄O₁.₈", "formula": "Tb14Ti21O63", "method": "Quenched from the melt with the learned potential PET-MAD, which also gave the vibrations, and relaxed with its cell in r²SCAN (our DFT code). The gap with vibrations is from one snapshot, so its difference from the gap at rest is noisy. A gap is at Γ. It passes over one filled level for every 20 anions, and up to as many empty ones that are spread over fewer than ten atoms. The optical permittivity is from r²SCAN in VASP.", "check_against_measurements": {"summary": "Barriers for holes were compared with 18 photoemission values from three groups, mostly of simple oxides on GaN. A change of insulator within one group's values was 0.63 eV off, against 1.03 eV for predicting no change, but among the metal oxides alone it was hardly better than predicting no change. Barriers for electrons failed the same check (1.6 eV off, no better than no change), and oxynitrides, the interface's own dipole and the other properties are unchecked.", "properties": {"barrier for holes": {"bar": "missed, with an error in a change of 0.63 eV, where 0.5 was allowed and predicting no change gives 1.03", "least_change_taken_as_resolved": "0.65 eV"}}, "failed": {"barrier for electrons": "an error in a change of 1.63 eV, against a bar of 0.50 and 1.60 for predicting no change"}}, "caveats": ["The learned potential treated Tb as Y. DFT has Tb with its 4f shell in the core, so the edges leave out any 4f levels.", "The hybrid's gaps of these glasses can miss those of real films by about 2 eV either way. Silica's is 9.9 eV against a measured 8.9 (Afanas'ev and Stesmans, 2000), and MgO's barriers on GaN are 2.3 eV for holes and 0.1 for electrons, against a measured 1.2 and 2.8 (Supardan and colleagues, 2019)."], "caution": "Some of these results are doubtful; see the notes after them.", "quench_ps": 14.4, "partly_crystallised": false, "density_g_cm3": 5.289, "optical_permittivity_zz": 4.154, "gap_ev": {"r2scan": 3.738, "hse06": 4.975, "dielectric_dependent_pbe0": 5.652, "dielectric_dependent_pbe0_with_vibrations": 5.585}, "cations": {"Tb": {"anions_around": 7.0, "median_bond_angstrom": 2.338}, "Ti": {"anions_around": 5.095, "median_bond_angstrom": 1.906}}, "largest_force_left_ev_angstrom": 0.027, "structure_from_learned_potential": {"lattice_angstrom": [[11.0, 0.0, 0.0], [0.0, 11.0, 0.0], [0.0, 0.0, 11.0]], "sites_fractional": [["O", 0.292, 0.9298, 0.4855], ["Ti", 0.0309, 0.4435, 0.8376], ["O", 0.0711, 0.4485, 0.1988], ["O", 0.7279, 0.0806, 0.4151], ["Ti", 0.4862, 0.3159, 0.0835], ["Ti", 0.2217, 0.0578, 0.8734], ["O", 0.409, 0.7288, 0.0297], ["Ti", 0.9703, 0.3782, 0.3586], ["O", 0.5554, 0.1632, 0.1142], ["O", 0.0092, 0.7898, 0.611], ["Tb", 0.7922, 0.2411, 0.5444], ["O", 0.2449, 0.7229, 0.5797], ["O", 0.7739, 0.7197, 0.6671], ["O", 0.9351, 0.0998, 0.6546], ["O", 0.9036, 0.3991, 0.5094], ["Tb", 0.3242, 0.3574, 0.7748], ["Tb", 0.6953, 0.2145, 0.2535], ["Ti", 0.3583, 0.03, 0.5946], ["O", 0.577, 0.1444, 0.8514], ["Ti", 0.2931, 0.8243, 0.9505], ["O", 0.7124, 0.297, 0.9959], ["O", 0.8014, 0.0896, 0.1277], ["Ti", 0.9312, 0.1955, 0.7973], ["Tb", 0.759, 0.8855, 0.1419], ["O", 0.8687, 0.7641, 0.8776], ["O", 0.4548, 0.9373, 0.6794], ["O", 0.1775, 0.4324, 0.906], ["O", 0.5152, 0.0914, 0.5168], ["O", 0.8346, 0.0896, 0.8968], ["Ti", 0.5552, 0.935, 0.8253], ["O", 0.5878, 0.3936, 0.1912], ["O", 0.6313, 0.3056, 0.4415], ["Tb", 0.1563, 0.3052, 0.069], ["O", 0.49, 0.66, 0.2755], ["O", 0.618, 0.5583, 0.7332], ["O", 0.856, 0.5064, 0.7586], ["O", 0.0686, 0.1264, 0.1342], ["O", 0.841, 0.3596, 0.2509], ["O", 0.0655, 0.9985, 0.4654], ["Ti", 0.6711, 0.1246, 0.9781], ["Ti", 0.1055, 0.6006, 0.2695], ["Tb", 0.6446, 0.3619, 0.8177], ["Tb", 0.8296, 0.4431, 0.0653], ["O", 0.481, 0.595, 0.5196], ["O", 0.9677, 0.5582, 0.965], ["O", 0.3147, 0.2078, 0.5671], ["Ti", 0.2221, 0.6314, 0.7138], ["O", 0.9885, 0.5603, 0.3797], ["Ti", 0.4608, 0.7912, 0.1831], ["Ti", 0.897, 0.0129, 0.4143], ["O", 0.134, 0.3284, 0.4123], ["O", 0.2497, 0.5692, 0.3527], ["O", 0.506, 0.3222, 0.6704], ["O", 0.0549, 0.0839, 0.8866], ["O", 0.1148, 0.7711, 0.3685], ["O", 0.4117, 0.3701, 0.4097], ["O", 0.204, 0.7525, 0.8347], ["Ti", 0.6452, 0.9613, 0.536], ["Tb", 0.381, 0.7457, 0.4341], ["O", 0.3541, 0.5617, 0.7835], ["O", 0.7168, 0.578, 0.4823], ["O", 0.8141, 0.9096, 0.5199], ["Tb", 0.872, 0.9004, 0.7186], ["O", 0.3813, 0.9494, 0.8895], ["O", 0.2513, 0.4589, 0.6056], ["O", 0.2201, 0.0458, 0.7053], ["O", 0.8347, 0.6897, 0.1228], ["Tb", 0.571, 0.4956, 0.3631], ["Ti", 0.2621, 0.4303, 0.449], ["O", 0.7958, 0.2712, 0.7366], ["O", 0.5854, 0.8853, 0.2215], ["O", 0.6479, 0.9508, 0.9752], ["O", 0.0952, 0.7119, 0.136], ["O", 0.9607, 0.3183, 0.9471], ["Ti", 0.6205, 0.655, 0.5887], ["O", 0.5756, 0.8145, 0.5077], ["Ti", 0.7708, 0.6304, 0.8177], ["O", 0.0704, 0.5627, 0.7145], ["Ti", 0.1276, 0.8437, 0.5127], ["O", 0.6823, 0.9751, 0.6987], ["O", 0.9378, 0.1914, 0.4113], ["O", 0.3242, 0.8477, 0.2487], ["O", 0.2745, 0.2032, 0.9107], ["O", 0.3375, 0.3221, 0.1404], ["Ti", 0.9556, 0.7148, 0.0228], ["Tb", 0.103, 0.1815, 0.5588], ["Ti", 0.4807, 0.2594, 0.5236], ["Tb", 0.9137, 0.5962, 0.5721], ["O", 0.4719, 0.3958, 0.9285], ["Tb", 0.1176, 0.9062, 0.2093], ["O", 0.1976, 0.9364, 0.0191], ["O", 0.6943, 0.5477, 0.9501], ["O", 0.577, 0.7761, 0.8273], ["O", 0.9133, 0.9271, 0.2818], ["Tb", 0.5019, 0.6034, 0.9026], ["O", 0.9584, 0.9036, 0.0537], ["Ti", 0.9507, 0.0675, 0.0348], ["O", 0.0587, 0.2996, 0.7287]]}, "structure_after_r2scan": {"lattice_angstrom": [[11.079, -0.089, -0.29], [-0.089, 10.842, -0.05], [-0.29, -0.05, 11.086]], "sites_fractional": [["O", 0.2825, 0.9347, 0.4844], ["Ti", 0.0359, 0.4479, 0.8338], ["O", 0.0615, 0.4526, 0.1933], ["O", 0.7219, 0.078, 0.4114], ["Ti", 0.4847, 0.3129, 0.0777], ["Ti", 0.2215, 0.057, 0.8745], ["O", 0.4228, 0.7354, 0.0349], ["Ti", 0.9662, 0.3791, 0.3622], ["O", 0.5573, 0.16, 0.1028], ["O", 0.0051, 0.791, 0.6098], ["Tb", 0.7877, 0.2412, 0.5445], ["O", 0.2423, 0.7277, 0.5875], ["O", 0.7688, 0.7218, 0.6654], ["O", 0.9301, 0.1008, 0.654], ["O", 0.9039, 0.3984, 0.5111], ["Tb", 0.3285, 0.3549, 0.7717], ["Tb", 0.6968, 0.2122, 0.2489], ["Ti", 0.3526, 0.0298, 0.5995], ["O", 0.5806, 0.1351, 0.8442], ["Ti", 0.2998, 0.8285, 0.959], ["O", 0.7228, 0.2943, 0.9973], ["O", 0.8073, 0.0875, 0.1238], ["Ti", 0.9317, 0.1963, 0.7986], ["Tb", 0.7665, 0.878, 0.1359], ["O", 0.8713, 0.7675, 0.8784], ["O", 0.4417, 0.9291, 0.6862], ["O", 0.184, 0.437, 0.9019], ["O", 0.508, 0.0852, 0.5223], ["O", 0.8366, 0.0853, 0.8938], ["Ti", 0.5559, 0.9384, 0.8186], ["O", 0.588, 0.3903, 0.1884], ["O", 0.6219, 0.3, 0.4392], ["Tb", 0.158, 0.3111, 0.0664], ["O", 0.4802, 0.6595, 0.2805], ["O", 0.6151, 0.5592, 0.7322], ["O", 0.8551, 0.51, 0.7561], ["O", 0.0745, 0.1303, 0.1352], ["O", 0.8388, 0.3613, 0.2506], ["O", 0.0583, 0.9997, 0.4738], ["Ti", 0.6769, 0.1223, 0.9756], ["Ti", 0.0992, 0.6038, 0.2719], ["Tb", 0.6504, 0.3647, 0.8181], ["Tb", 0.8464, 0.4472, 0.0661], ["O", 0.4695, 0.5895, 0.5182], ["O", 0.9825, 0.5622, 0.9605], ["O", 0.3131, 0.2081, 0.5768], ["Ti", 0.2224, 0.6333, 0.7185], ["O", 0.986, 0.5609, 0.3811], ["Ti", 0.467, 0.795, 0.1926], ["Ti", 0.8922, 0.0108, 0.4142], ["O", 0.1292, 0.3259, 0.4102], ["O", 0.2448, 0.5685, 0.354], ["O", 0.509, 0.3229, 0.6692], ["O", 0.0555, 0.0827, 0.8885], ["O", 0.1194, 0.7736, 0.3703], ["O", 0.4003, 0.3616, 0.41], ["O", 0.2073, 0.7499, 0.843], ["Ti", 0.6452, 0.9575, 0.5255], ["Tb", 0.3655, 0.7446, 0.4322], ["O", 0.359, 0.5635, 0.7816], ["O", 0.7041, 0.5727, 0.4849], ["O", 0.8087, 0.9049, 0.5163], ["Tb", 0.8692, 0.9034, 0.7179], ["O", 0.3819, 0.9517, 0.8927], ["O", 0.2449, 0.456, 0.6065], ["O", 0.2153, 0.044, 0.7068], ["O", 0.8509, 0.6814, 0.1187], ["Tb", 0.5568, 0.4884, 0.3613], ["Ti", 0.2583, 0.4293, 0.4519], ["O", 0.7954, 0.2699, 0.7368], ["O", 0.6031, 0.8788, 0.2278], ["O", 0.6499, 0.9489, 0.9761], ["O", 0.1038, 0.7165, 0.1402], ["O", 0.9666, 0.3206, 0.9435], ["Ti", 0.6106, 0.6522, 0.5875], ["O", 0.5632, 0.8119, 0.5055], ["Ti", 0.7712, 0.6339, 0.8139], ["O", 0.0696, 0.563, 0.7106], ["Ti", 0.1233, 0.845, 0.5175], ["O", 0.677, 0.9726, 0.6893], ["O", 0.9293, 0.1903, 0.4111], ["O", 0.3323, 0.8587, 0.251], ["O", 0.2765, 0.2052, 0.9116], ["O", 0.3422, 0.3268, 0.1379], ["Ti", 0.9666, 0.717, 0.0215], ["Tb", 0.0991, 0.1853, 0.5643], ["Ti", 0.4783, 0.2548, 0.5244], ["Tb", 0.9055, 0.5995, 0.5708], ["O", 0.478, 0.3939, 0.9252], ["Tb", 0.1275, 0.9154, 0.2125], ["O", 0.2039, 0.9408, 0.0227], ["O", 0.703, 0.5464, 0.9458], ["O", 0.5859, 0.777, 0.8251], ["O", 0.9137, 0.9243, 0.284], ["Tb", 0.5094, 0.6086, 0.905], ["O", 0.9668, 0.9048, 0.0588], ["Ti", 0.9531, 0.0688, 0.0342], ["O", 0.0564, 0.2999, 0.7302]]}, "notes_on_the_results": {"known_limit": "Against 12 measured cases on GaN and SiC, ten of this method's conduction edges were within about 0.8 eV, as often high as low. MgO's was about 3 eV too low, and that of an oxide of Al and Ti 1.5 eV too high. So a change in the barrier for electrons between insulators was no better than predicting none. Where our DFT code holds a lanthanide's 4f shell in the core, it uses pslibrary's PAW files with an added f projector. That projector was set by agreement with VASP, so a repeat in VASP isn't wholly independent. "}, "run_times": ["r²SCAN and HSE06 on the channel's crystal in our DFT code (8 atoms): 8 s on 16 vCPUs (Intel Xeon).", "melt, quench and vibrations of the glass with PET-MAD, 6 runs (98 atoms): 2,085 to 2,365 s each on 4 vCPUs (AMD EPYC).", "r²SCAN relaxation of the glass in our DFT code, 6 runs (98 atoms): 110 to 521 s each on 16 vCPUs (AMD EPYC, Intel Xeon).", "levels of the glass in our DFT code, once with HSE06 and twice with dielectric-dependent PBE0, 6 runs (98 atoms): 219 to 518 s each on 16 vCPUs (AMD EPYC, Intel Xeon).", "melt and quench of the insulator on the channel with PET-MAD, 10 runs (278 atoms): 1,041 to 1,723 s each on 16 vCPUs (AMD EPYC, Intel Xeon).", "r²SCAN relaxation of the stack in our DFT code, 10 runs (374 atoms): 182 to 368 s each on 16 vCPUs (AMD EPYC, Intel Xeon)."]}